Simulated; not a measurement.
{"subject": "Segregation of B in place of Si to the (103)[010] symmetric tilt boundary of MoSi2 (C11b)", "series": ["Guests in place of Si at the (103)[010] symmetric tilt boundary of MoSi2 (C11b), in which the guest changes", "B in place of Si at the grain boundaries of MoSi2 (C11b), in which the boundary changes"], "method": "Plane-wave PAW r²SCAN in our DFT code, at a cutoff of 450 eV, with no spin–orbit coupling, zero-point energy or entropy. The periodic cell has 180 sites and one guest for every 0.99 nm² of the boundary, 10.1 Å from its images. Its size is fixed, and its second boundary, whose atoms are held, is 12.1 Å away. The learned potential PET-MAD proposed forms at the boundary from 36 starts. r²SCAN relaxed 4 of those forms, mostly the likeliest to be lowest. The perfect crystal, in a cell of 81 sites, was searched likewise. Throughout, the perfect crystal included, the guest replaces one Si atom. It may prefer another sort of site, which isn't compared here. A guest beside a vacancy wasn't tried, and a large one may lie lower there. Relaxations ran to 0.015 eV/Å, looser than the program's default, on 4 k-points with a Gaussian smearing of 0.25 eV. Each energy is a single point on 24 k-points, at a smearing of 0.15 eV, with a search for lower electronic states, extrapolated to no smearing. In those the program solves a few k-points and interpolates to the rest, which isn't its default, and the search's trials take a coarser mesh. The other cells' meshes are about as dense. The other methods are such single points on r²SCAN's lowest structures, scaled to their own volume of MoSi2: PBEsol (300 eV, lengths × 0.9978) and RPBE (300 eV, lengths × 1.0101). Neighbours are an element's atoms up to 1.25 times as far as its nearest. A segregation energy is a form's energy less that of the guest's lowest form in the perfect crystal, so a negative one means that the boundary binds it. The perfect crystal's lowest form was also relaxed in r²SCAN in a cell of 432 sites. That changes its lowest energy by -0.05 eV in r²SCAN, -0.03 eV in PBEsol and -0.04 eV in RPBE, and the segregation energies count from there. Whether the guest would dissolve or precipitate isn't tested.", "known_errors": "In our tests on 6 cases in conducting compounds, twice the area moved the lowest segregation energy by 0.03 eV on average (3% of the mean size, and at most 0.05 eV), and the change in the work of separation by 0.02 eV on average (2% of the mean size, and at most 0.03 eV). Harder searches on other potentials found a form over 0.05 eV lower, in the bulk or at the boundary, in 1 of 20 random cases, and on the faces in 1 of 20. The wider cells were of NiAl, RuAl and TiN, the searches were in those, ZrN and TaN, and neither had a silicide or an antisite. In MoSi2 and WSi2 a defect's energy can converge slowly with the cell's size. So a weak binding's sign may differ at a lower coverage. ", "lab_check": "Too few measurements could be compared to pass or fail our segregation energies in conducting compounds. Against the only one, a loosely measured free energy in NiAl, r²SCAN bound the guest too strongly, by 438% of the measured size.", "clean_boundary": {"method": "r²SCAN", "crystal": "C11b", "disorientation_deg": 78.4, "energy_J_m2": 0.788, "excess_volume_A": -0.0, "work_of_separation_J_m2": 4.03, "roomiest_hole_radius_A": 1.75, "roomiest_hole_radius_in_the_bulk_A": 1.73, "repeat_in_coincidence_cells": 1, "found_by": "A search of 3,470 trials on interatomic potentials, ranked by the learned PET-MAD, varied the grains' slide, the boundary's number of atoms and its repeat, at the crystal's composition. r²SCAN relaxed the lowest candidates, and this is the lowest of those that ended soundly, or the simplest that ties with it."}, "in_the_perfect_crystal": [{"form": "in place of Si", "r²SCAN": {"site_without_the_guest": {"neighbours": "9 Si at a mean 2.88 Å and 5 Mo at a mean 2.60 Å", "Voronoi_volume_A3": 13.4}, "guest_to_neighbours_A": {"Si": [2.38, 2.61, 2.61, 2.61, 2.62], "Mo": [2.51, 2.51, 2.51, 2.51, 2.77]}, "guest_Voronoi_volume_A3": 12.7, "largest_move_of_the_host_A": 0.09, "guest_Bader_charge_e": -0.56}}], "at_the_boundary": [{"form": "in place of Si, on the plane", "such_places_per_nm2": 5.04, "r²SCAN": {"site_without_the_guest": {"neighbours": "6 Si at a mean 2.82 Å and 6 Mo at a mean 2.60 Å", "Voronoi_volume_A3": 13.4}, "guest_to_neighbours_A": {"Mo": [2.36, 2.37, 2.61, 2.61, 2.61, 2.62], "Si": [2.37, 2.37, 2.89, 2.89]}, "guest_Voronoi_volume_A3": 12.7, "largest_move_of_the_host_A": 0.12, "guest_Bader_charge_e": -0.67, "segregation_energy_eV": -0.38}}, {"form": "in place of Si, on the plane", "such_places_per_nm2": 5.04, "r²SCAN": {"site_without_the_guest": {"neighbours": "4 Mo at a mean 2.61 Å and 10 Si at a mean 2.85 Å", "Voronoi_volume_A3": 13.5}, "guest_to_neighbours_A": {"Si": [2.45, 2.45, 2.5, 2.5, 2.73, 2.73], "Mo": [2.47, 2.47, 2.69, 2.69]}, "guest_Voronoi_volume_A3": 12.6, "largest_move_of_the_host_A": 0.12, "guest_Bader_charge_e": -0.58, "segregation_energy_eV": -0.27}}, {"form": "in place of Si, 2.0 Å from the plane", "such_places_per_nm2": 10.09, "r²SCAN": {"site_without_the_guest": {"neighbours": "9 Si at a mean 2.87 Å and 5 Mo at a mean 2.61 Å", "Voronoi_volume_A3": 13.3}, "guest_to_neighbours_A": {"Si": [2.35, 2.59, 2.6, 2.61, 2.61], "Mo": [2.48, 2.51, 2.54, 2.55, 2.76]}, "guest_Voronoi_volume_A3": 12.6, "largest_move_of_the_host_A": 0.11, "guest_Bader_charge_e": -0.55, "segregation_energy_eV": -0.09}}, {"form": "in place of Si, 2.0 Å from the plane", "such_places_per_nm2": 10.09, "r²SCAN": {"site_without_the_guest": {"neighbours": "8 Si at a mean 2.83 Å and 5 Mo at a mean 2.61 Å", "Voronoi_volume_A3": 13.3}, "guest_to_neighbours_A": {"Si": [2.4, 2.57, 2.57, 2.6, 2.64], "Mo": [2.5, 2.5, 2.52, 2.56, 2.75]}, "guest_Voronoi_volume_A3": 12.6, "largest_move_of_the_host_A": 0.11, "guest_Bader_charge_e": -0.53, "segregation_energy_eV": -0.05}}], "lowest_form": {"segregation_energy_eV": {"r²SCAN": -0.38, "PBEsol": -0.35, "RPBE": -0.33}, "agreement": "The methods agree on the sign. In r²SCAN, PBEsol and RPBE the boundary binds the guest. They span 0.05 eV, or 13% of the largest.", "second_code": "On the same structures and the relaxations' k-points, VASP's r²SCAN differs from our DFT code's by -0.001 eV, or 0.3% of the value."}, "cohesion": {"method": "The cell is parted at the weakest cut that was found for the clean boundary (others may be as weak) by 13 Å of vacuum, with a dipole correction, and relaxed. The change in the work of separation is the guest's energy on the faces less that in its lowest form at the boundary (Rice and Wang's measure), so a positive one strengthens it and a negative one embrittles it. This is ideal brittle parting, with no plasticity, and it matters only as far as the guest gathers there. r²SCAN relaxed 3 of the potential's forms on the faces.", "lab_check": "Too few measurements could be compared to pass or fail our changes to cohesion in conducting compounds. r²SCAN had the right sign for 0 of 2 guests that mechanical tests find to strengthen NiAl's boundaries, or for 2 of 2 with the guest left where the cut finds it. No other compound was checked.", "with_the_guest_in_its_lowest_form_on_or_just_under_either_face": {"form": "in place of Si, 0.6 Å beneath the outermost plane of a face that ends in Mo and Si, though open to the vacuum", "r²SCAN": {"site_without_the_guest": {"neighbours": "5 Si at a mean 2.89 Å and 4 Mo at a mean 2.61 Å"}, "guest_off_that_site_A": 0.68, "guest_to_neighbours_A": {"Si": [2.03], "Mo": [2.23, 2.23, 2.33, 2.33]}, "largest_move_of_the_host_A": 0.15, "guest_Bader_charge_e": -0.95, "change_in_work_function_eV": -0.04, "segregation_energy_eV": -0.56}, "change_in_work_of_separation_eV_per_guest": {"r²SCAN": -0.18, "PBEsol": -0.03, "RPBE": -0.13}, "at_this_coverage": {"r²SCAN": {"J_m2": -0.03, "percent_of_the_clean_work": -0.7}}, "agreement": "In r²SCAN and RPBE it lowers the work of separation of the boundary. In PBEsol the value is within 0.05 eV of zero. They span 0.15 eV, or 83% of the largest."}, "with_the_guest_left_where_that_cut_finds_it": "the same form"}, "structure": {"about": "The lowest form at the boundary, relaxed in r²SCAN, in Å, from the guest outwards. The boundary is normal to z.", "cell": [[8.004, 6.192, 0.0], [-8.004, 6.192, 0.0], [0.0, 0.0, 24.246]], "atoms": "B 0.00 0.00 0.00; Mo -1.59 -1.75 0.00; Si 0.00 -1.31 1.97; Mo 1.59 -1.75 0.00; Si 0.00 -1.31 -1.97; Mo -1.57 0.71 1.95; Mo 1.58 0.71 -1.95; Mo -1.58 0.71 -1.95; Mo 1.59 0.71 1.95; Si -1.57 2.42 0.00; Si 1.58 2.42 0.00; Si -3.23 0.25 0.00; Si 3.23 0.25 0.00; Si 0.01 2.77 1.99; Si 0.00 2.77 -2.00; Si 0.00 -3.78 0.00; Si -3.20 -1.33 2.01; Si 3.20 -1.33 -2.01; Si -3.20 -1.33 -2.01; Si 3.21 -1.33 2.01; Si 0.01 1.14 3.99; Si 0.00 1.14 -3.99; Si -1.59 -3.41 2.01; Si 1.59 -3.41 -2.01; Si -1.60 -3.41 -2.01; Si 1.60 -3.41 2.01; Si -1.59 -0.94 4.03; Si 1.60 -0.94 -4.03; Si -1.60 -0.94 -4.03; Si 1.60 -0.94 4.03; Mo 0.00 4.45 0.00; Si -3.19 2.78 2.01; Si 3.20 2.78 -2.01; Si -3.20 2.78 -2.01; Si 3.20 2.78 2.01; Mo 0.01 -3.00 4.03; Mo 0.00 -3.00 -4.03; Mo -4.81 -1.76 0.00; Mo 4.81 -1.76 0.00; Si -3.19 1.14 4.00; Si 3.19 1.14 -4.00; Si -3.19 1.14 -4.00; Si 3.20 1.14 4.00; Mo -4.80 0.72 2.01; Mo 4.80 0.72 -2.02; Mo -4.81 0.72 -2.01; Mo 4.81 0.72 2.01; Mo -1.59 3.19 4.02; Mo 1.60 3.19 -4.02; Mo -1.60 3.19 -4.02; Mo 1.60 3.19 4.02; Si -4.81 2.42 0.00; Si 4.81 2.42 0.00; Si -1.59 4.86 2.02; Si 1.60 4.86 -2.02; Si -1.60 4.86 -2.02; Si 1.60 4.86 2.02; Mo 0.01 -5.47 2.02; Mo 0.00 -5.47 -2.02; Mo -3.20 -3.00 4.03; Mo 3.20 -3.00 -4.03; Mo -3.20 -3.00 -4.03; Mo 3.21 -3.00 4.03; Mo 0.01 -0.51 6.04; Mo 0.00 -0.51 -6.04; Si -4.80 -0.94 4.04; Si 4.80 -0.94 -4.05; Si -4.80 -0.94 -4.05; Si 4.81 -0.94 4.04; Si -6.40 0.26 0.00; Si 6.41 0.26 0.00; Si -1.59 1.54 6.06; Si 1.60 1.54 -6.06; Si 1.61 1.54 6.06; Si -1.60 1.54 -6.06; Si 0.01 5.25 4.05; Si 0.00 5.25 -4.05; Si -1.59 -2.57 6.04; Si 1.60 -2.57 -6.04; Si 1.61 -2.57 6.04; Si -1.60 -2.57 -6.04; Mo -3.19 -0.52 6.05; Mo 3.20 -0.52 -6.05; Mo -3.20 -0.52 -6.05; Mo 3.20 -0.52 6.05; Si 0.01 3.62 6.04; Si 0.00 3.62 -6.04; Si 0.01 -4.65 6.07; Si -6.40 1.15 4.02; Si 0.00 -4.65 -6.07; Si 6.40 1.15 -4.02; Si -6.41 1.15 -4.02; Si 6.41 1.15 4.02; Si -3.20 3.62 6.04; Si 3.20 3.62 -6.04; Si -3.20 3.62 -6.04; Si 3.21 3.62 6.04; Si -4.79 1.54 6.06; Si 4.80 1.54 -6.07; Si -4.80 1.54 -6.07; Si 4.81 1.54 6.06; Si -1.59 -0.09 8.06; Si 1.60 -0.09 -8.06; Si 1.61 -0.09 8.06; Si -1.60 -0.09 -8.06; Mo 0.01 1.97 8.07; Mo 0.00 1.97 -8.08; Si 0.01 -2.17 8.08; Si 0.00 -2.17 -8.09; Mo -6.40 -0.52 6.05; Mo 6.40 -0.52 -6.05; Mo -6.41 -0.52 -6.05; Mo 6.41 -0.52 6.05; Mo -3.19 1.97 8.07; Mo 3.20 1.97 -8.08; Mo -3.20 1.97 -8.08; Mo 3.21 1.97 8.07; Si -3.20 -2.18 8.08; Si 3.20 -2.18 -8.09; Si -3.20 -2.18 -8.09; Si 3.21 -2.18 8.08; Si -1.60 4.02 8.09; Si 1.60 4.02 -8.09; Si 1.61 4.02 8.09; Si -1.60 4.02 -8.09; Mo -1.60 -4.23 8.08; Mo 1.60 -4.23 -8.08; Mo 1.61 -4.23 8.08; Mo -1.60 -4.23 -8.08; Si -4.80 -0.09 8.06; Si 4.80 -0.09 -8.06; Si -4.80 -0.09 -8.06; Si 4.81 -0.09 8.06; Si 0.01 0.30 10.10; Si 0.00 0.30 -10.10; Si 0.01 6.10 8.06; Si 0.00 6.10 -8.06; Mo -1.59 -1.75 10.10; Mo 1.59 -1.75 -10.10; Mo 1.61 -1.75 10.10; Mo -1.61 -1.75 -10.10; Si -1.59 2.38 10.10; Si 1.61 2.38 10.10; Si 1.60 2.38 -10.10; Si -1.60 2.38 -10.10; Si -3.19 0.30 10.10; Si 3.20 0.30 -10.10; Si 3.21 0.30 10.10; Si -3.20 0.30 -10.10; Si 0.01 -3.81 10.10; Si 0.00 -3.81 -10.10; Mo 0.01 4.44 10.10; Mo -0.01 4.44 -10.10; Mo -4.79 -1.75 10.10; Mo 4.80 -1.75 -10.10; Mo 4.81 -1.75 10.10; Mo -4.81 -1.75 -10.10; Si -4.80 2.38 10.10; Si 4.80 2.38 -10.10; Si -4.80 2.38 -10.10; Si 4.81 2.38 10.10; Si -6.40 0.30 10.10; Si 6.40 0.30 -10.10; Si -6.41 0.30 -10.10; Si 6.41 0.30 10.10; Si 0.00 -1.28 12.12; Mo -1.60 0.73 12.12; Mo 1.60 0.73 12.12; Si 0.00 2.75 12.12; Si -3.20 -1.28 12.12; Si 3.20 -1.28 12.12; Si -1.60 -3.44 12.12; Si 1.60 -3.44 12.12; Si -3.20 2.75 12.12; Si 3.20 2.75 12.12; Mo -4.80 0.73 12.12; Mo 4.80 0.73 12.12; Si -1.60 4.91 12.12; Si 1.60 4.91 12.12; Mo 0.00 -5.46 12.12"}, "run_times": ["relaxations with the learned potential PET-MAD, which propose the guest's sites, 3 runs (81 to 180 atoms): 52 to 240 s each on 16 vCPUs (AMD EPYC, Intel Xeon).", "r²SCAN relaxation in our DFT code, 15 runs (81 to 180 atoms): 65 to 2,199 s each on 8 vCPUs (AMD EPYC, Intel Xeon).", "r²SCAN single point, with a search for lower electronic states, in our DFT code, 4 runs (81 atoms): 231 to 309 s each on 8 vCPUs (AMD EPYC).", "PBEsol stresses of the perfect crystal, for its lattice, in our DFT code (3 atoms): 20 s on 16 vCPUs (AMD EPYC).", "PBEsol single point, with a search for lower electronic states, in our DFT code, 4 runs (81 atoms): 78 to 132 s each on 8 vCPUs (AMD EPYC).", "RPBE stresses of the perfect crystal, for its lattice, in our DFT code (3 atoms): 19 s on 16 vCPUs (AMD EPYC).", "RPBE single point, with a search for lower electronic states, in our DFT code, 4 runs (81 atoms): 85 to 111 s each on 8 vCPUs (AMD EPYC).", "r²SCAN single point, with a search for lower electronic states, in our DFT code, 2 runs (180 atoms): 28 to 52 s each on one H200.", "r²SCAN single point, with a search for lower electronic states, in our DFT code, 5 runs (180 atoms): 506 to 2,049 s each on 16 vCPUs (AMD EPYC, Intel Xeon).", "PBEsol single point, with a search for lower electronic states, in our DFT code (180 atoms): 399 s on 16 vCPUs (Intel Xeon).", "PBEsol single point, with a search for lower electronic states, in our DFT code, 2 runs (180 atoms): 15 to 28 s each on one H200.", "RPBE single point, with a search for lower electronic states, in our DFT code (180 atoms): 238 s on 16 vCPUs (Intel Xeon).", "RPBE single point, with a search for lower electronic states, in our DFT code, 2 runs (180 atoms): 19 to 22 s each on one H200.", "PBEsol single point, with a search for lower electronic states, in our DFT code, 3 runs (180 to 432 atoms): 21 to 35 s each on one H100.", "RPBE single point, with a search for lower electronic states, in our DFT code, 3 runs (180 to 432 atoms): 19 to 32 s each on one H100.", "rev-vdW-DF2 stresses of the perfect crystal, for its lattice, in our DFT code (3 atoms): 36 s on 16 vCPUs (Intel Xeon).", "rev-vdW-DF2 single point, with a search for lower electronic states, in our DFT code, 2 runs (81 atoms): 101 to 112 s each on 8 vCPUs (AMD EPYC).", "r²SCAN relaxation in our DFT code (432 atoms): 19 s on one H100.", "r²SCAN single point, with a search for lower electronic states, in our DFT code, 2 runs (432 atoms): 49 to 69 s each on one H100.", "rev-vdW-DF2 single point, with a search for lower electronic states, in our DFT code, 2 runs (432 atoms): 21 to 34 s each on one H100."]}